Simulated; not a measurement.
{"formula": "ZnZrN2", "space_group": "P3m1", "property": "point defect", "of": {"defect": "Zn on Zr's site"}, "method": {"name": "r²SCAN supercell at one k-point, searched from several starting structures in PBEsol, corrected for its size, and set against HSE06's band edges", "program": "VASP 6.6.1, with our DFT code for the band edges and the permittivity, and pydefect 0.10.1 for the correction", "known_error": "This sort of defect wasn't checked systematically, but donors' levels deeper than 0.1 eV were 0.4 eV from measured ones on average, and anion vacancies' 0.6 eV; formation energies were 0.5 eV off for Schottky and Frenkel pairs, nearly all in halides, and a like calculation of neutral oxygen vacancies was 0.8 eV off."}, "notes": ["Charges from 0 to −2 were calculated, in a supercell of 72 atoms whose images lie 9.8 Å apart. There, at one mean-value k-point, away from Γ, VASP relaxed nine defect structures with PBEsol, and then, with r²SCAN, the best at each charge that the defect held. A relaxation stops, often at its first step in the second functional, once it is predicted to gain under 4 meV more in the first or 8 meV in the second, and that gain is counted. One that runs out of steps may have up to 50 meV left. The size correction (after Kumagai and Oba) uses a static permittivity of 14 to 48 by axis.", "The remaining notes are on the crystal's structure and ground state.", "The gap in r²SCAN is typically 20 to 30% too narrow, by our tests."], "caution": "Some of these results are doubtful; see the notes after them.", "values": {"host_band_gap_eV": 3.21, "stable_charges": [-1, -2], "further_charges_may_be_stable": true, "transition_levels": [{"charges": "-1/-2", "above_valence_band_eV": null, "below_conduction_band_eV": null}], "formation_energy_with_fermi_level_at_valence_band_top_eV": {"-1": null, "-2": 4.57}, "formation_energy_with_fermi_level_in_mid_gap_eV": 1.36, "growth_for_these_energies": {"chemical_potentials_from_elements_at_0_K_eV": {"Zn": 0.0, "Zr": -3.66}, "in_equilibrium_with": ["elemental Zn", "solid Zr₃N₄ from the Materials Project"]}}, "structure": {"cell": {"a": 3.279, "c": 5.274}, "sites": [["Zn", "1a", 0, 0, 0], ["Zr", "1b", "1/3", "2/3", 0.4479], ["N", "1a", 0, 0, 0.6332], ["N", "1c", "2/3", "1/3", 0.1898]], "relaxed_in": "r²SCAN", "starting_structure": "a calculated one from the Materials Project"}, "ground_state": {"method": "r²SCAN", "program": "our DFT code", "energy_above_hull_meV_per_atom": 0, "magnetic_order": "none"}, "notes_on_the_results": {"notes": ["Aligned by the mean electrostatic potential, HSE06's valence-band top lies 0.52 eV below r²SCAN's, and its conduction-band bottom 0.21 eV above r²SCAN's, whose gap is 2.48 eV with the supercell's settings. Unless it is said below, a deep level stays put while those edges move, so its depth changes by that edge's shift.", "The level (−1/−2) isn't settled: at a charge of −1, the search for a trapped hole found only one that has at most a quarter of its orbital on any one atom, and whose depth this method can't give. Such a carrier can still be a small polaron that one atom shares with its neighbours. By r²SCAN or r²SCAN+rVV10, with the self-interaction taken out, most that we examined had over two thirds of their orbital on seven atoms. It isn't known whether the defect can turn positive.", "At a charge of −2, it has 3 N at 1.99 Å, where Zr had 6 N at 2.13 to 2.33 Å (of which 3 N are now 2.86 Å away), and lies 0.6 Å off the site.", "By these energies the crystal can't form from N₂ at 1000 K and 1 bar (−1.03 eV for N), so the growth that needs the least of that gas is taken, whether or not it is the best.", "These further numbers aren't settled. A state at a charge of −1 isn't counted, since a carrier might trap itself more deeply. If it is counted, then by r²SCAN's own states, at 0, −1 and −2, (0/−1) lies 0.84 eV inside the valence band, and (−1/−2) lies 0.06 eV above the valence-band top. A carrier in a wide orbital is counted from its band edge there, and moves with it from r²SCAN to HSE06. The energy of a hole in a wide orbital depends on the cell. At its one k-point, the perfect crystal's highest filled level lies 0.28 eV below the valence-band top. At a charge of −1 the search for a trapped hole found one that is bound by 0.38 eV, but only 19% of it lies on its leading atom. The distortion that traps the hole costs 0.32 eV, so that its light would peak at 2.50 eV.", "Whether a charge more positive than −1 is stable isn't known, since that turns on an energy that this method can't give.", "These numbers aren't settled, and are only for information. With the Fermi level at the valence-band top, the formation energy came out at 4.52 eV or less at a charge of 0 and 4.53 eV or less at −1. A bound isn't a run's energy, but that of the next charge with a weakly bound carrier added.", "With the Fermi level less than 0.92 eV below the conduction-band bottom its energy is below zero, so it would form until it had pushed the Fermi level back.", "Only the nearest neighbours are listed, so longer bonds may be left out. HSE06 often makes so wide a gap too narrow, by a few tenths of an eV or, in the widest, by over 2 eV, so levels may lie further from one edge or both than is given, and one just inside the true gap may be missed. The edges' error also passes into the formation energies of charged states, and of those with a shallow or localised carrier."]}, "run_times": {"this_property": ["Our DFT code, r²SCAN single point (4 atoms, 240 k-points): 5 s on 4 vCPUs (AMD EPYC).", "Our DFT code, HSE06 single point with band energies, 2 runs (4 atoms, 240 k-points): 15 s (bands at 1 k-point) and 16 s (bands at 2 k-points) on 16 vCPUs (AMD EPYC).", "Our DFT code, r²SCAN single point with band energies (4 atoms, 450 k-points, bands at 4 k-points): 5 s on 4 vCPUs (AMD EPYC).", "Our DFT code, r²SCAN DFPT Γ-point phonons, permittivity and Born charges with their ground state (4 atoms, 240 k-points, further k-points of its own for the field's response): 20 s on 4 vCPUs (AMD EPYC).", "pydefect, finite-size charge corrections, 16 runs: 2 to 4 s each on 4 vCPUs, summing to 47 s.", "Its runs, timed or not, include those on the perfect crystal, and any on an element, but not those behind its hull of competing phases."]}}